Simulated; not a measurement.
{"series": "Ions by the loss of NMe2 from Hf(NMe2)ₙ(OEt), in the gas", "what_changes": "the number of NMe2 ligands, n", "about": "These values are gathered from the members' own records, and the series may have further members that aren't given here. A pair of members is compared in the methods that have both. The methods disagree on it if two put it in opposite orders, each by more than any stated margin, and it's otherwise too close to tell if one is within that margin. Signs are counted likewise. A percentage is null where the mean size is within the margin. Agreement between methods doesn't show that they're right.", "quantities": [{"quantity": "the threshold at 0 K of dissociative attachment, with the electron on what is lost, in eV", "methods_and_checks": ["A threshold is the least energy that an electron has to bring for the parts at rest, with no barrier or resonance calculated, and a negative one means that the step gives out energy. Single points in PySCF, in a triple-zeta basis with diffuse functions (quadruple zeta for CCSD(T)), on ωB97X-D3(BJ) structures, with a shared spin–orbit shift and, unless the value is vertical, zero-point energy. A member may never have been made. Each ion has the lowest form that any start reached. Other isomers weren't searched for, and may lie lower. Thresholds of attachment aren't checked against measurements."], "members": [{"member": "e⁻ + Hf(NMe2)(OEt) → Hf(OEt) + NMe2⁻", "ωB97M-V": 3.35, "PBE0-D3(BJ)": 3.37, "r²SCAN-D4": 3.19, "B2GP-PLYP-D3(BJ)": 3.53, "CCSD(T)": 3.46}, {"member": "e⁻ + Hf(NMe2)2(OEt) → Hf(NMe2)(OEt) + NMe2⁻", "ωB97M-V": 3.16, "PBE0-D3(BJ)": 3.35, "r²SCAN-D4": 3.56, "B2GP-PLYP-D3(BJ)": 3.29}, {"member": "e⁻ + Hf(NMe2)3(OEt) → Hf(NMe2)2(OEt) + NMe2⁻", "ωB97M-V": 3.64, "PBE0-D3(BJ)": 3.51, "r²SCAN-D4": 3.42, "B2GP-PLYP-D3(BJ)": 3.69}], "agreement": {"margin": 0.05, "all methods": {"on_each_member's_sign": {"agree": 3, "disagree": 0}, "on_each_pair's_order": {"agree": 1, "disagree": 2}}, "PBE0-D3(BJ) against ωB97M-V": {"on_each_member's_sign": {"agree": 3, "disagree": 0}, "on_each_pair's_order": {"agree": 2, "disagree": 0, "too_close_to_tell": 1}, "mean_difference": 0.0267, "mean_absolute_difference_as_percent_of_the_mean_size": 3.3, "mean_absolute_difference_in_changes_between_members_as_percent_of_their_mean_size": 66.7}, "r²SCAN-D4 against ωB97M-V": {"on_each_member's_sign": {"agree": 3, "disagree": 0}, "on_each_pair's_order": {"agree": 1, "disagree": 2}, "mean_difference": 0.00667, "mean_absolute_difference_as_percent_of_the_mean_size": 7.7, "mean_absolute_difference_in_changes_between_members_as_percent_of_their_mean_size": 129.2}, "B2GP-PLYP-D3(BJ) against ωB97M-V": {"on_each_member's_sign": {"agree": 3, "disagree": 0}, "on_each_pair's_order": {"agree": 3, "disagree": 0}, "mean_difference": 0.12, "mean_absolute_difference_as_percent_of_the_mean_size": 3.5, "mean_absolute_difference_in_changes_between_members_as_percent_of_their_mean_size": 27.1}}}, {"quantity": "the threshold at 0 K of dissociative ionisation, in eV", "methods_and_checks": ["A threshold is the least energy that an electron has to bring for the parts at rest, with no barrier or resonance calculated, and a negative one means that the step gives out energy. Single points in PySCF, in a triple-zeta basis with diffuse functions (quadruple zeta for CCSD(T)), on ωB97X-D3(BJ) structures, with a shared spin–orbit shift and, unless the value is vertical, zero-point energy. A member may never have been made. Each ion has the lowest form that any start reached. Other isomers weren't searched for, and may lie lower. The check that follows covers only the members that are marked as within it. On 16 measured thresholds of dissociative ionisation (of halomethanes, three hydrides and three carbonyls), ωB97M-V is off by a mean of 0.25 eV (2.1%), which passes the limit of 3% that was set beforehand, as do its trends."], "members": [{"member": "e⁻ + Hf(NMe2)(OEt) → Hf(OEt)⁺ + NMe2 + 2 e⁻", "note": "In the reference determinant of CCSD(T), Hf(OEt)⁺ is a mixture of spins (⟨S²⟩ is 0.42, against 0.00 for a pure singlet), which makes CCSD(T) less sure.", "ωB97M-V": 9.83, "PBE0-D3(BJ)": 9.8, "r²SCAN-D4": 9.6, "B2GP-PLYP-D3(BJ)": 9.92, "CCSD(T)": 10.03}, {"member": "e⁻ + Hf(NMe2)2(OEt) → Hf(NMe2)(OEt)⁺ + NMe2 + 2 e⁻", "ωB97M-V": 9.6, "PBE0-D3(BJ)": 9.44, "r²SCAN-D4": 9.42, "B2GP-PLYP-D3(BJ)": 9.55}, {"member": "e⁻ + Hf(NMe2)3(OEt) → Hf(NMe2)2(OEt)⁺ + NMe2 + 2 e⁻", "ωB97M-V": 9.51, "PBE0-D3(BJ)": 9.32, "r²SCAN-D4": 9.25, "B2GP-PLYP-D3(BJ)": 9.49}], "agreement": {"margin": 0.05, "all methods": {"on_each_member's_sign": {"agree": 3, "disagree": 0}, "on_each_pair's_order": {"agree": 3, "disagree": 0}}, "PBE0-D3(BJ) against ωB97M-V": {"on_each_member's_sign": {"agree": 3, "disagree": 0}, "on_each_pair's_order": {"agree": 3, "disagree": 0}, "mean_difference": -0.127, "mean_absolute_difference_as_percent_of_the_mean_size": 1.3, "mean_absolute_difference_in_changes_between_members_as_percent_of_their_mean_size": 50.0}, "r²SCAN-D4 against ωB97M-V": {"on_each_member's_sign": {"agree": 3, "disagree": 0}, "on_each_pair's_order": {"agree": 3, "disagree": 0}, "mean_difference": -0.223, "mean_absolute_difference_as_percent_of_the_mean_size": 2.3, "mean_absolute_difference_in_changes_between_members_as_percent_of_their_mean_size": 25.0}, "B2GP-PLYP-D3(BJ) against ωB97M-V": {"on_each_member's_sign": {"agree": 3, "disagree": 0}, "on_each_pair's_order": {"agree": 3, "disagree": 0}, "mean_difference": 0.00667, "mean_absolute_difference_as_percent_of_the_mean_size": 0.6, "mean_absolute_difference_in_changes_between_members_as_percent_of_their_mean_size": 43.7}}}, {"quantity": "the threshold at 0 K of dissociative attachment, with the electron on what remains, in eV", "methods_and_checks": ["A threshold is the least energy that an electron has to bring for the parts at rest, with no barrier or resonance calculated, and a negative one means that the step gives out energy. Single points in PySCF, in a triple-zeta basis with diffuse functions (quadruple zeta for CCSD(T)), on ωB97X-D3(BJ) structures, with a shared spin–orbit shift and, unless the value is vertical, zero-point energy. A member may never have been made. Each ion has the lowest form that any start reached. Other isomers weren't searched for, and may lie lower. Thresholds of attachment aren't checked against measurements."], "members": [{"member": "e⁻ + Hf(NMe2)2(OEt) → Hf(NMe2)(OEt)⁻ + NMe2", "ωB97M-V": 3.61, "PBE0-D3(BJ)": 3.57, "r²SCAN-D4": 3.6, "B2GP-PLYP-D3(BJ)": 3.74}, {"member": "e⁻ + Hf(NMe2)3(OEt) → Hf(NMe2)2(OEt)⁻ + NMe2", "ωB97M-V": 3.9, "PBE0-D3(BJ)": 3.78, "r²SCAN-D4": 3.73, "B2GP-PLYP-D3(BJ)": 3.91}], "agreement": {"margin": 0.05, "all methods": {"on_each_member's_sign": {"agree": 2, "disagree": 0}, "on_each_pair's_order": {"agree": 1, "disagree": 0}}, "PBE0-D3(BJ) against ωB97M-V": {"on_each_member's_sign": {"agree": 2, "disagree": 0}, "on_each_pair's_order": {"agree": 1, "disagree": 0}, "mean_difference": -0.08, "mean_absolute_difference_as_percent_of_the_mean_size": 2.1, "mean_absolute_difference_in_changes_between_members_as_percent_of_their_mean_size": 27.6}, "r²SCAN-D4 against ωB97M-V": {"on_each_member's_sign": {"agree": 2, "disagree": 0}, "on_each_pair's_order": {"agree": 1, "disagree": 0}, "mean_difference": -0.09, "mean_absolute_difference_as_percent_of_the_mean_size": 2.4, "mean_absolute_difference_in_changes_between_members_as_percent_of_their_mean_size": 55.2}, "B2GP-PLYP-D3(BJ) against ωB97M-V": {"on_each_member's_sign": {"agree": 2, "disagree": 0}, "on_each_pair's_order": {"agree": 1, "disagree": 0}, "mean_difference": 0.07, "mean_absolute_difference_as_percent_of_the_mean_size": 1.9, "mean_absolute_difference_in_changes_between_members_as_percent_of_their_mean_size": 41.4}}}]}